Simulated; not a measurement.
{"formula": "BaAl2Sn2", "space_group": "Pnma", "property": "Mössbauer parameters", "of": {"nucleus": "119Sn"}, "method": {"name": "r²SCAN", "program": "dft", "known_error": "In our tests its isomer shifts missed 27 measured ones by 0.12 mm/s on average, and its splittings were typically a quarter off, and too large for tin(II)."}, "notes": ["The parameters are for atoms at rest. Velocities are for the γ ray of 23.87 keV. The splitting has the sign of eQVzz, for the excited level's tabulated quadrupole moment Q of −132 mb (Stone, IAEA, INDC(NDS)-0833, 2021). A site's number counts its element's sites in the structure's order.", "The isomer shift is against CaSnO₃ or SnO₂, from the density at the nucleus by a straight line that is fitted to the measured shifts of 27 sites. How well it ranks similar crystals hasn't been tested.", "Spin–orbit coupling is left out, which can move the gradients at and beside Sn. In our tests it moved some heavy elements' by next to nothing, and Bi's in Bi₂Se₃ by over half.", "Where the asymmetry is near 1, the signs and Vzz's axis say little."], "caution": "The crystal's structure or ground state is in some doubt; see the notes after the results.", "structure": {"cell": {"a": 10.734, "b": 4.608, "c": 11.762}, "sites": [["Ba", "4c", 0.2456, 0.25, 0.1762], ["Al", "4c", 0.0445, 0.25, 0.8758], ["Al", "4c", 0.101, 0.25, 0.454], ["Sn", "4c", 0.3568, 0.25, 0.4601], ["Sn", "4c", 0.471, 0.25, 0.8438]], "relaxed_in": "r²SCAN", "starting_structure": "a guess, made by putting other elements into another crystal's structure, and relaxing or resizing it with learned potentials"}, "values": {"sites": {"Sn1": {"isomer_shift_mm_per_s": 1.88, "quadrupole_splitting_mm_per_s": -0.28, "Vzz_1e21_V_per_m2": 3.34, "asymmetry": 0.1, "Vzz_axis": "along a (towards a neighbouring Al)"}, "Sn2": {"isomer_shift_mm_per_s": 1.81, "quadrupole_splitting_mm_per_s": -0.08, "Vzz_1e21_V_per_m2": 0.87, "asymmetry": 0.92, "Vzz_axis": "along b"}}, "mean_isomer_shift_mm_per_s": 1.85}, "ground_state": {"method": "r²SCAN", "program": "dft", "energy_above_hull_meV_per_atom": 33, "magnetic_order": "none"}, "notes_on_the_results": {"notes": ["By Löwdin's projections, Sn1's valence shell holds 1.25 s and 2.96 p electrons, of which the p orbital along the axis of Vzz holds 0.94 electrons, and the two across it 1.01 each on average; Sn2's valence shell holds 1.25 s and 3.01 p electrons, of which the p orbital along the axis of Vzz holds 0.98 electrons, and the two across it 1.01 each on average. These counts move charge from anions to cations, so they compare only between sites with like neighbours, and to about 0.03 electron. In our tests an imbalance of under 0.2 electron followed the gradient poorly. In a few test crystals an s electron was worth about +3.6 mm/s of shift, and a p electron −0.4.", "The remaining notes are on the crystal's structure and ground state.", "Learned potentials relaxed some other structures of this formula and put them higher, and DFT didn't calculate them, so one may still be lower."]}, "run_times": {"this_property": ["r²SCAN single point with electric field gradients, 2 runs (20 atoms): 20 s (192 k-points) and 39 s (350 k-points) on 16 vCPUs (Intel Xeon).", "r²SCAN single point (20 atoms, 192 k-points): 36 s on 16 vCPUs (Intel Xeon).", "Together these used 25 vCPU-minutes."]}}